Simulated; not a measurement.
{"formula": "PdSeO4", "space_group": "C2/c", "property": "spin–orbit splittings at the band edges", "method": {"name": "r²SCAN with spin–orbit coupling", "program": "dft", "known_error": "In our tests on 11 semiconductors with no atom heavier than tellurium, r²SCAN's split-off energies were typically 5% under the measured ones (in Carrier and Wei, arXiv:cond-mat/0403409), while its gaps are usually too narrow, and its spin splittings have had only one test against measurement (Sakano et al., arXiv:1205.3005)."}, "notes": ["The bands, and so the gap, were made self-consistent with spin–orbit coupling, with no atom moved.", "The crystal has an inversion, which with time reversal keeps every level twofold, so no band's spins are split.", "Coordinates of k are in the reciprocal axes of the conventional cell.", "The remaining notes are on the crystal's structure and ground state.", "In our tests on compounds of Rh, Ir, Pd, Pt or Au with oxygen or a halogen, the gap in r²SCAN was typically 30 to 50% narrower than HSE06's, which may itself be too wide."], "caution": "The crystal's structure or ground state is in some doubt; see the notes after the results.", "structure": {"cell": {"a": 7.944, "b": 5.918, "c": 7.913, "beta": 96.97}, "sites": [["Pd", "4c", 0.25, 0.25, 0], ["Se", "4e", 0, 0.0712, 0.25], ["O", "8f", 0.0182, 0.2302, 0.0796], ["O", "8f", 0.1771, 0.0798, 0.783]], "relaxed_in": "r²SCAN", "starting_structure": "a calculated one from the Materials Project"}, "values": {"r²SCAN_gap_without_the_coupling_eV": 1.69, "r²SCAN_gap_with_the_coupling_eV": 1.62, "valence_top_at": "Γ", "conduction_bottom_at": "near k = (0.85, 0, −0.4)", "valence_spin_splitting_meV": 0, "valence_spin_splitting_coefficient_α_eV_Å": 0, "conduction_spin_splitting_meV": 0, "conduction_spin_splitting_coefficient_α_eV_Å": 0}, "ground_state": {"method": "r²SCAN", "program": "dft", "energy_above_hull_meV_per_atom": 77, "magnetic_order": "none"}, "notes_on_the_results": {"notes": ["Without the coupling, neither edge is a threefold level that lies clear of the other bands, so no split-off energy is given.", "The remaining notes are on the crystal's structure and ground state.", "Learned potentials relaxed some other structures of this formula and put them higher, and DFT didn't calculate them, so one may still be lower."]}, "run_times": {"this_property": ["r²SCAN+SOC single point with band energies (12 atoms, 48 k-points, with a search for the band edges): 2.0 min on 16 vCPUs (AMD EPYC)."]}}